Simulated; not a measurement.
{"fragment": "cyclo[CH2CH2CH2CH2CH2]", "formula": "C5H10", "face": "Ti₅Si₃(0001)", "about": "Part of a network of reactions for the thermal atomic layer deposition of Ti5Si3 on itself. The slab was cut from the crystal at rev-vdW-DF2's lattice (a = 7.444, c = 5.105 Å), and is 7.7 Å thick, with its lowest 53% of atoms held and Si and Ti outermost. In rev-vdW-DF2 it had the lowest surface energy of 13 endings of 3 low-index faces that aren't polar, each in its smallest cell, at chemical potentials midway between those of the film's equilibria with its two neighbouring solids. It's a magnet in rev-vdW-DF2, with up to 0.3 μB on an atom, and the learned potentials that proposed its structures take no spin. In rev-vdW-DF2's tests of this slab with Cl, CO and an adatom, a finer k-mesh than the energies' moved an energy of adsorption by up to 0.005 eV (0.2%), and more held layers by 0.08 eV (3.8%), where the percentages are of those energies' mean size. The moments lie in the slab's held underside, and the calculated crystal has none. They vary by a few μB a cell with the method and the k-mesh, at little cost in energy. r²SCAN+rVV10 would make the clean slab a stronger magnet, and 10 meV an atom lower than without spin, but that state isn't used.", "method": "Plane-wave PAW DFT. rev-vdW-DF2 made the structures and vibrations, from starts that learned potentials proposed, and r²SCAN+rVV10, optB88-vdW and RPBE are single points on those structures. optB88-vdW is close kin to rev-vdW-DF2, so their agreement shows little, and RPBE has no dispersion, so it binds large fragments too weakly. A star marks what is adsorbed. Each fragment is alone in its cell on a clean face, where a film that grows is crowded and rough. Energies are electronic, with no zero-point energy unless they say so. The slab is Ti54Si36, with its lowest 48 atoms held, in a cell of 1.44 nm² by 27.5 Å, with a dipole correction. Its k-mesh is 2×2 shifted for structures and 3×3 shifted for energies, which are extrapolated from a Gaussian smearing of 0.2 eV. Each energy had a search for lower electronic states. rev-vdW-DF2's also tested for a magnet, and the other methods have spin only where it found one. Free molecules and solids were relaxed in rev-vdW-DF2 too, in cells and meshes of their own, and each method has one cutoff for them and the slab. Atoms count as bonded within 1.22 times the sum of their covalent radii plus 0.1 Å, and hollows of different stacking aren't told apart. Wavenumbers are with the slab held still, so by the reduced mass the stretch of a bond to one of its atoms is too low, by up to about half where that atom is much the lighter.", "search": "The learned potential PET-MAD relaxed 112 starts, which were made by docking it at random sites. It then tried 96 changes to the lowest. Another learned potential relaxed 144 more starts. DFT relaxed 5 of the proposed structures.", "known_errors": ["Against 9 binding energies of H, O and small molecules on Ru, Rh and Ir, derived from measurements, the mean absolute error was 0.33 eV (29% of the mean size) in rev-vdW-DF2, 0.49 (43%) in r²SCAN+rVV10, 0.33 (29%) in optB88-vdW and 0.29 (25%) in RPBE. In rev-vdW-DF2, all of them were too strong. RPBE's error is mostly that of NH₃ and two alkanes, which it binds too weakly or not at all. In rev-vdW-DF2, 7 differences between them of over 0.2 eV (0.61 on average) were 25% off, and 100% had the right sign. So rev-vdW-DF2 missed our pass mark (0.2 eV and 25%, with differences under 50% off and 85% right in sign). Trends between faces are barely tested. No measured case had a halogen, a precursor or a large ligand, or was on Mo or a compound.", "A random 75 early fragments were searched again, about three times as hard and from another seed. In rev-vdW-DF2 that found a state over 0.1 eV lower (3% of a mean formation energy) in 6 of them, by at most 0.8 eV. The larger ones among them had had about 50 to 65 starts on PET-MAD, where later ones have 112."], "adsorption_energy_eV": {"reaction": "cyclo[CH2CH2CH2CH2CH2](g) → cyclo[CH2CH2CH2CH2CH2]*", "rev-vdW-DF2": -0.64, "r²SCAN+rVV10": -0.73, "optB88-vdW": -0.63, "RPBE": 0.58, "range": "1.31 eV, 203% of their mean size (0.10 eV without RPBE)", "signs": "differ, but only by RPBE's"}, "formation_energy_eV": {"reaction": "5 CH4(g) → cyclo[CH2CH2CH2CH2CH2]* + 5 H2(g)", "rev-vdW-DF2": 2.82, "r²SCAN+rVV10": 3.2, "optB88-vdW": 2.85, "RPBE": 4.68, "range": "1.86 eV, 55% of their mean size (0.38 eV without RPBE)", "signs": "agree"}, "desorption": {"about": "Whole, by detailed balance with an ideal gas, assuming that every collision sticks with no barrier, on 15 sites a nm². It may react sooner. The adsorbate's atoms vibrate harmonically on a rigid slab, with imaginary modes and those under 50 cm⁻¹ raised to that, which understates the entropy of what is loosely bound.", "°C": [200, 300, 400], "rev-vdW-DF2_zero_point_change_on_adsorbing_eV": -0.03, "free_energy_of_adsorption_at_10_Pa_eV": {"rev-vdW-DF2": [0.63, 0.89, 1.15], "r²SCAN+rVV10": [0.54, 0.8, 1.07], "optB88-vdW": [0.64, 0.91, 1.17]}, "log10_rate_constant_per_s": {"rev-vdW-DF2": [10.7, 11.8, 12.6], "r²SCAN+rVV10": [9.7, 11.0, 11.9], "optB88-vdW": [10.8, 11.9, 12.7], "range": [1.1, 0.9, 0.8]}, "unbound_at_this_structure_or_too_weakly_bound_for_a_rate_in": ["RPBE"]}, "in_rev-vdW-DF2": {"bonded": "H to 1 Ti; H to 2 Ti", "bonds_to_the_slab_Å": {"H6–Ti(s)": [2.14], "H9–Ti(s)": [2.11, 2.12]}, "own_bonds_Å": {"C1–C4": 1.54, "C4–C7": 1.55, "C7–H9": 1.16, "C7–C10": 1.54, "C1–C13": 1.53, "C10–C13": 1.54}, "bader_charge_e": -0.16, "bader_charges_e": {"C1": 0.04, "C4": 0.01, "C7": -0.03, "C10": -0.0, "C13": 0.05}, "work_function_eV": {"clean": 4.54, "with_it": 3.72}, "d_band_centre_of_the_bonded_atoms_when_clean_eV": 0.95, "moment_of_the_cell_μB": {"clean": 2.07, "with_it": 0.63}, "largest_move_of_a_slab_atom_Å": 0.11, "wavenumbers_cm-1": "57 63 94 105 118 215 266 339 536 593 746 795 836 860 898 906 942 986 1021 1032 1139 1157 1167 1195 1232 1263 1273 1294 1304 1343 1365 1369 1430 1436 1448 2267 2691 2746 2847 2940 2952 2978 3007 3011 3027", "poses_and_their_eV_above_it_on_the_structures_mesh": [["H to 1 Ti; H to 2 Ti", 0.0], ["no bond to the slab", 0.07], ["C to 1 Ti", 0.07]], "structure_Å": "C1 0.00 0.00 3.53; H2 0.49 0.44 4.40; H3 0.76 -0.56 2.96; C4 -0.64 1.07 2.62; H5 -0.99 1.94 3.19; H6 0.14 1.49 1.95; C7 -1.86 0.37 1.96; H8 -2.79 0.95 2.15; H9 -1.76 0.33 0.81; C10 -1.96 -1.03 2.58; H11 -1.43 -1.82 1.98; H12 -3.00 -1.36 2.72; C13 -1.16 -0.93 3.89; H14 -1.80 -0.46 4.67; H15 -0.84 -1.91 4.27; Ti(s) -0.17 1.33 -0.17; Ti(s) -1.82 -1.55 -0.14"}, "doubts": ["Some of these results are doubtful; see the notes after them."], "notes_on_the_results": {"doubts": ["It has no spin in r²SCAN+rVV10, which would make the slab a stronger magnet. Its energy includes rev-vdW-DF2's change with spin less the clean slab's, of -0.01 eV.", "It had the program's warning on its electronic state: unconfirmed state."]}, "run_times": ["a search for a fragment's poses with the learned potential PET-MAD (105 atoms): 845 s on 16 vCPUs (Intel Xeon).", "relaxations with a learned potential, and not DFT (105 atoms): 22 s on one shared H100.", "rev-vdW-DF2 relaxation of a slab, 6 runs (90 to 105 atoms): 360 to 4,123 s each on 16 vCPUs (AMD EPYC, Intel Xeon).", "rev-vdW-DF2 single point on a slab, with a search for lower electronic states, 4 runs (90 to 105 atoms): 103 to 3,225 s each on 16 vCPUs (AMD EPYC, Intel Xeon).", "r²SCAN+rVV10 single point on a slab, with a search for lower electronic states, 2 runs (90 to 105 atoms): 168 to 512 s each on 16 vCPUs (AMD EPYC, Intel Xeon).", "optB88-vdW single point on a slab, with a search for lower electronic states (90 atoms): 2,312 s on 16 vCPUs (Intel Xeon).", "RPBE single point on a slab, with a search for lower electronic states (90 atoms): 973 s on 16 vCPUs (AMD EPYC).", "rev-vdW-DF2 single point on a slab, with a search for lower electronic states, 2 runs (105 atoms): 2,338 to 3,528 s each on 32 vCPUs (Intel Xeon).", "rev-vdW-DF2 force constants of an adsorbate by finite differences in the DFT code, 3 runs (105 atoms): 1,505 to 3,926 s each on 16 vCPUs (AMD EPYC, Intel Xeon).", "optB88-vdW single point on a slab, with a search for lower electronic states (105 atoms): 946 s on 32 vCPUs (AMD EPYC).", "RPBE single point on a slab, with a search for lower electronic states (105 atoms): 1,341 s on 32 vCPUs (Intel Xeon)."]}